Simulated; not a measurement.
{"formula": "Rb3SmY2Se6", "space_group": "C2/m", "property": "effective masses", "method": {"name": "r²SCAN+rVV10 without spin–orbit coupling or phonons, as the bare bands' conductivity masses, averaged over each edge's carriers at 300 K", "program": "Our DFT code and BoltzTraP2 26.3.1", "known_error": "We have no test with 4f electrons in the core, and in our tests against HSE06 with spin–orbit coupling, r²SCAN's mean masses were 8% off for the electrons of 12 semiconductors and 13% off for the holes of nine, which were mostly too light."}, "notes": ["A carrier's mass is the harmonic mean over directions.", "The distance to the next band is the least at one k-point, among the states within 0.1 eV of the edge.", "Real 4f levels, which are left out, can lie within the gap, and then take the place of a band edge.", "Spin–orbit coupling splits a degenerate valence top, and can make the holes' density-of-states mass lighter.", "Coordinates of k are in the reciprocal axes of the conventional cell.", "The remaining notes are on the crystal's structure and ground state.", "Sm is calculated as trivalent, with its 4f electrons held in the core, so their moment and levels are left out. Its PAW file is pslibrary's, regenerated with an added f projector that was set by agreement with VASP.", "Sm's empty 4f level may really lie below the conduction band, and narrow the gap.", "The gap in r²SCAN+rVV10 is usually too narrow, unless a real 4f level lies inside it."], "structure": {"cell": {"a": 7.32, "b": 12.678, "c": 8.268, "beta": 107.17}, "sites": [["Rb", "2a", 0, 0, 0], ["Rb", "4g", 0, 0.3345, 0], ["Sm", "2d", 0, 0.5, 0.5], ["Y", "4h", 0, 0.1668, 0.5], ["Se", "4i", 0.2284, 0, 0.6986], ["Se", "8j", 0.2353, 0.3311, 0.6991]], "relaxed_in": "r²SCAN+rVV10", "starting_structure": "a calculated one from the Alexandria database"}, "values": {"electron_mass_mₑ": 0.53, "electron_masses_by_direction_mₑ": {"along a": 0.48, "along b": 0.48, "normal to the ab plane": 0.7}, "electron_density_of_states_mass_mₑ": 1.4, "effective_density_of_conduction_states_at_300_K_per_cm3": 4e+19, "conduction_bottom_at": "zone-boundary point k = (0, 1, 0)", "distance_to_the_next_conduction_band_eV": 0.31, "hole_mass_mₑ": 0.76, "hole_masses_by_direction_mₑ": {"along a": 0.54, "along b": 0.55, "normal to the ab plane": 3.4}, "hole_density_of_states_mass_mₑ": 1.5, "effective_density_of_valence_states_at_300_K_per_cm3": 4.4e+19, "valence_top_at": "Γ", "distance_to_the_next_valence_band_eV": 0.0}, "ground_state": {"method": "r²SCAN+rVV10", "program": "our DFT code", "energy_above_hull_meV_per_atom": 1, "magnetic_order_without_4f_moments": "none"}, "notes_on_the_results": {"notes": ["Two bands meet at the valence top, to within 5 meV."]}, "run_times": {"this_property": ["Our DFT code, r²SCAN+rVV10 single point with band energies, 6 runs (12 atoms, 24 k-points): from 11 s (bands at 55 k-points) to 41 s (bands at 320 k-points) on 16 vCPUs (Intel Xeon), summing to 2.9 min.", "BoltzTraP2, band interpolation and Boltzmann transport (12 atoms, 6 bands, 678 irreducible k-points): 36 s on 4 vCPUs (AMD EPYC).", "Together these used 48 vCPU-minutes."]}}